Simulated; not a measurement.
{"formula": "Y6RuI10", "space_group": "P-1", "property": "Mössbauer parameters", "of": {"nucleus": "99Ru"}, "method": {"name": "r²SCAN+rVV10", "program": "dft", "known_error": "In our tests its isomer shifts missed 11 measured ones by 0.06 mm/s on average, of a range of 1.9."}, "notes": ["The parameters are for atoms at rest. Velocities are for the γ ray of 89.4 keV. The coupling is eQVzz, for the excited level's tabulated quadrupole moment Q of +231 mb (Stone, IAEA, INDC(NDS)-0833, 2021).", "The isomer shift is against Ru metal, from the density at the nucleus by a straight line that is fitted to the measured shifts of 11 sites. Four of those are complex ions, which we calculated in salts of our own choice. We haven't compared this nucleus's calculated couplings with measured ones.", "Spin–orbit coupling is left out, which can move the gradients at and beside I. In our tests it moved some heavy elements' by next to nothing, and Bi's in Bi₂Se₃ by over half."], "caution": "The crystal's structure or ground state is in some doubt; see the notes after the results.", "values": {"sites": {"Ru": {"isomer_shift_mm_per_s": 0.51, "quadrupole_coupling_mm_per_s": 3.11, "Vzz_1e21_V_per_m2": 40.1, "asymmetry": 0.04, "Vzz_axis": "towards a neighbouring Y"}}}, "structure": {"cell": {"a": 7.628, "b": 9.461, "c": 9.669, "alpha": 107.82, "beta": 97.28, "gamma": 104.98}, "sites": [["Y", "2i", 0.0284, 0.7283, 0.9204], ["Y", "2i", 0.1155, 0.0411, 0.7505], ["Y", "2i", 0.3635, 0.1328, 0.1723], ["Ru", "1a", 0, 0, 0], ["I", "2i", 0.0882, 0.3725, 0.8186], ["I", "2i", 0.2043, 0.7303, 0.6443], ["I", "2i", 0.2721, 0.0919, 0.4682], ["I", "2i", 0.3585, 0.4624, 0.2774], ["I", "2i", 0.4475, 0.8102, 0.0917]], "relaxed_in": "r²SCAN+rVV10", "starting_structure": "a calculated one from the Materials Project"}, "ground_state": {"method": "r²SCAN+rVV10", "program": "dft", "energy_above_hull_meV_per_atom": 0, "magnetic_order": "none"}, "notes_on_the_results": {"notes": ["By Löwdin's projections, Ru's d orbitals hold 7.43 electrons, and dxy + dx²−y² − (dxz + dyz)/2 − dz² is −0.02, with z along the axis of Vzz. These counts move charge from anions to cations, so they compare only between sites with like neighbours, and to about 0.03 electron. A positive imbalance makes Vzz more positive, but uneven p orbitals, which aren't counted, often outweigh it.", "The remaining notes are on the crystal's structure and ground state.", "In r²SCAN+rVV10, a gap as narrow as this crystal's is often half the real one, or less."]}, "run_times": {"this_property": ["r²SCAN+rVV10 single point with electric field gradients (17 atoms, 80 k-points): 31 s on 16 vCPUs (AMD EPYC).", "r²SCAN+rVV10 single point (17 atoms, 80 k-points): 48 s on 16 vCPUs (AMD EPYC).", "Together these used 21 vCPU-minutes."]}}